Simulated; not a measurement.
{"film": "amorphous Ga–Zn oxide (Ga:Zn = 1:5)", "defect": "an oxygen vacancy", "method": "Plane-wave PAW DFT in VASP 6.6.1, with the potentials In_d, Ga_d_GW, Zn, O and H, at 450 eV, in a periodic amorphous cell of about 72 metal atoms, made self-consistent at the one k-point (¼, ¼, ¼). Each run begins with a rough one in PBEsol, which in a charged cell gives a BRMIX warning, as it starts from neutral atoms. Every run is a single point at a structure that r²SCAN relaxed in our DFT code, in a cell that a learned potential had quenched. A defect's structure is a minimum from a search about one site. It needn't be the lowest there, nor its charge the stable one. The cell has one defect for about 100 O, and a uniform background cancels any charge. Its O are matched to the perfect film's by the least movement, which also names any vacant site, and a distance from the defect is from the nearest of that site and its H. r²SCAN and LAK are meta-GGAs, and HSE06 is a screened hybrid. A quadrupole coupling, as NMR sees it, is C_Q = eQV_zz/h, where V_zz is the largest principal value in size of the electric field gradient at the nucleus, with the atoms at rest and no spin. η is that tensor's asymmetry, from 0 to 1, and near 1 the sign of C_Q means little. Q is 2.85783 for ²H, −25.58 for ¹⁷O, 772 for ¹¹⁵In, 107 for ⁷¹Ga and 122 for ⁶⁷Zn, in mb (Pyykkö, Mol. Phys. 116, 1328, 2018), the last good to 8%. The cores are frozen, so their polarisation is left out. The atoms described are any H, any hydroxyl's O, the nearest metal to any H on metal and, where electrons are trapped, the nearby metal or pair of metals whose spheres gain most s electrons in r²SCAN. Beside an H, those must also match the metals that hold the electrons in our DFT code. If that leaves no O or no metal, the most changed one is added, which is that within 4 Å whose 1s level the defect moves most, up or down. In, Ga and Zn count as bonded to O within 2.65, 2.35 and 2.5 Å, and to H within 2.45, 2.2 and 2.25, and H to O within 1.3.", "film's_making": "The film is modelled by 7 cubic, periodic and stoichiometric cells of 150 atoms, with no surface and no hydrogen of their own. A learned potential cooled each from a melt, at 30 K/ps from 1,900 to 700 K, at no pressure. Most compositions were cooled more slowly, but those like this one then tend to crystallise. 1 more of this film's cells was dropped for beginning to crystallise. r²SCAN relaxed the cells to zero pressure, though a cube keeps a shear stress of about 1 GPa, and aged them: it put a vacancy (neutral, and +2) or a proton at each O, or a hydride beside each metal atom, relaxed, undid that and relaxed again, and kept any form that was over 0.04 eV lower with no O–O or metal–metal bond. A wider search can still find lower ones. A sputtered or ALD film isn't made so, and its structure may differ.", "known_errors": "Against PySCF's r²SCAN with all electrons in 11 small molecules, the gradients at In, Ga and Zn were on average 10 to 12% too small with the usual potentials, and 2 to 4% with semicore ones, which free the next s and p shells. With either they were about 4% too small at O, and 3% too large at H. In four cells of amorphous InGaZnO₄, semicore potentials raised In's by 10%, Ga's by 9% and Zn's by 4%. No value here is corrected for that. In five defects' cells with the usual potentials, a cutoff of 600 eV or four k-points moved an element's in r²SCAN by under 1% on average. No larger cell was tried, and no second code has repeated a film.", "lab_check": "Against seven measured couplings of Zn, Ga and O in crystalline oxides and hydroxides, r²SCAN's median miss was 20%, which misses our bar of 15%, LAK's 20% and HSE06's 18%. r²SCAN's were 20 to 26% too small at three Ga, 43% at the one Zn, and up to 17% too large at three O. With semicore potentials, which we tried afterwards, its median miss was 18%. We found none at In or H, or in a film.", "series": "Quadrupole couplings: oxygen vacancies in amorphous Ga–Zn oxide (Ga:Zn = 1:5)", "cell": {"name": "cell 1, site 107", "atoms_with_no_defect": "Ga12 Zn60 O78", "side_Å": 12.43, "film's_density_g/cm³": 5.27}, "charge": "+2", "metals_about_the_vacant_site_in_the_perfect_film": "Zn4", "atoms_within_4_Å_of_the_defect_or_described_below,_by_their_numbers_in_this_cell,_xyz_in_Å": "the vacant site: 0.00 0.00 0.00; Zn 40: 1.41 -0.65 1.42; Zn 49: -0.48 0.51 -2.16; Zn 26: -1.67 -1.35 0.87; Zn 51: 1.31 2.03 -0.40; O 128: 2.39 0.61 -0.04; O 148: -0.12 -2.17 1.48; Zn 50: 2.38 -0.85 -1.40; O 99: -0.14 2.47 -1.54; O 141: 0.58 0.21 2.91; O 95: -2.33 0.56 -1.78; O 107: 2.32 -1.97 0.23; O 114: 0.80 -0.72 -2.86; O 120: -2.53 0.05 1.86; Zn 18: 0.91 -3.34 0.19; Zn 36: -1.19 0.98 3.11; Zn 58: -2.20 2.50 -1.20; O 103: -2.73 -2.26 -0.47; O 94: 1.23 3.57 0.70; O 100: 0.05 -3.59 -1.54; Zn 44: -3.63 -0.78 -1.23", "nuclei": [{"nucleus": "¹⁷O of atom 128", "is": "the most changed O within 4 Å", "neighbours_(and_how_many_O_each_metal_has)": "Zn at 1.82 Å (3 O), Zn at 2.00 Å (4 O), Zn at 2.06 Å (4 O), Zn at 2.16 Å (4 O)", "from_the_defect_Å": 2.46, "in_the_perfect_film": "Zn at 1.91 Å (4 O), Zn at 1.97 Å (4 O), Zn at 1.99 Å (4 O), Zn at 2.05 Å (5 O)", "moved_from_there_Å": 0.9, "in_the_perfect_film_in_r²SCAN": {"C_Q_MHz": 1.85, "η": 0.47}, "C_Q_MHz": {"r²SCAN": -1.63, "LAK": -1.54, "HSE06": -1.68}, "η": {"r²SCAN": 0.65, "LAK": 0.67, "HSE06": 0.62}}, {"nucleus": "⁶⁷Zn of atom 51", "is": "the most changed metal within 4 Å", "neighbours": "O at 1.82, 1.89 and 1.89 Å; nearest metal Zn at 2.71 Å", "from_the_defect_Å": 2.44, "in_the_perfect_film": "O at 1.91, 1.91, 1.98 and 2.02 Å; nearest metal Zn at 2.73 Å", "moved_from_there_Å": 0.48, "in_the_perfect_film_in_r²SCAN": {"C_Q_MHz": 23.7, "η": 0.49}, "C_Q_MHz": {"r²SCAN": 57.4, "LAK": 58.1, "HSE06": 58.4}, "η": {"r²SCAN": 0.4, "LAK": 0.39, "HSE06": 0.44}}], "other_atoms_within_4_Å": {"columns": "the atom (and its neighbours), its distance from the defect in Å, C_Q in MHz in the perfect film in r²SCAN, the same here in r²SCAN, LAK and HSE06, and η here in r²SCAN", "rows": ["Zn 40 (4 O) 2.11 -24.7 41.6 42.3 42.1 0.73", "Zn 49 (4 O) 2.27 32.7 -28.2 -28.4 -29.8 0.72", "Zn 26 (3 O, was 4 O) 2.32 11.1 54.8 55.7 55.6 0.20", "O 148 (Zn4) 2.64 2.31 3.11 3.04 3.18 0.74", "Zn 50 (4 O) 2.89 -14.7 -20.3 -20.6 -21.2 0.27", "O 99 (Zn5) 2.91 -1.69 2.51 2.32 2.63 0.84", "O 141 (Zn3) 2.98 4.53 5.22 5.01 5.36 0.53", "O 95 (Zn4) 2.98 1.59 -1.72 -1.58 -1.79 0.87", "O 107 (Zn4) 3.05 1.67 1.73 1.77 1.74 0.77", "O 114 (GaZn3) 3.06 3.05 3.78 3.57 3.91 0.44", "O 120 (GaZn3) 3.14 -1.81 -2.10 -1.98 -2.23 0.53", "Zn 18 (4 O) 3.47 17.7 20.3 20.5 20.8 0.65", "Zn 36 (4 O) 3.47 -16.5 -17.6 -17.9 -18.5 0.37", "Zn 58 (4 O) 3.54 -24.1 -26.5 -26.6 -27.6 0.91", "O 103 (Zn4) 3.57 -1.30 -1.24 -1.23 -1.26 0.45", "O 94 (Zn4) 3.84 0.92 1.63 1.44 1.74 0.74", "O 100 (Zn4) 3.90 -2.06 -1.82 -1.66 -1.91 0.36", "Zn 44 (4 O) 3.92 -16.2 15.0 15.3 15.3 0.94"]}, "run_times": ["r²SCAN ground state, with core levels and field gradients, in VASP, 2 runs (149 to 150 atoms): 291 to 405 s each on 16 vCPUs (Intel Xeon).", "LAK ground state, with core levels and field gradients, in VASP (149 atoms): 575 s on 16 vCPUs (AMD EPYC).", "HSE06 ground state, with core levels and field gradients, in VASP (149 atoms): 2,828 s on 16 vCPUs (AMD EPYC)."]}